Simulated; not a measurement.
{"film": "amorphous Ga–Zn oxide (Ga:Zn = 1:5)", "defect": "one added H", "method": "Plane-wave PAW DFT in VASP 6.6.1, with the potentials In_d, Ga_d_GW, Zn, O and H, at 450 eV, in a periodic amorphous cell of about 72 metal atoms, made self-consistent at the one k-point (¼, ¼, ¼). Each run begins with a rough one in PBEsol, which in a charged cell gives a BRMIX warning, as it starts from neutral atoms. Every run is a single point at a structure that r²SCAN relaxed in our DFT code, in a cell that a learned potential had quenched. A defect's structure is a minimum from a search about one site. It needn't be the lowest there, nor its charge the stable one. The cell has one defect for about 100 O, and a uniform background cancels any charge. Its O are matched to the perfect film's by the least movement, which also names any vacant site, and a distance from the defect is from the nearest of that site and its H. r²SCAN and LAK are meta-GGAs, and HSE06 is a screened hybrid. A shift is a core electron's binding energy, as XPS sees it, less its element's mean in the perfect cell. An initial-state shift has no hole, and is that of the depth of r²SCAN's 1s level, for the metals too. A shift with the hole comes from the cost in total energy of taking an electron from one atom's O 1s, In 3d, Ga 2p or Zn 2p shell and out of the cell, while the valence electrons relax, without spin, and the atoms and the other core electrons are held. That cost less the 1s level's depth is set against its mean over eight O, or two atoms of that metal, drawn at random from the perfect cell, and the difference is added to the initial-state shift. A defect's cell is aligned with the perfect one on the levels of the half of the atoms that lie furthest from the defect. The atoms described are any hydroxyl's O, the nearest metal to any H on metal and, where electrons are trapped, the nearby metal or pair of metals whose spheres gain most s electrons in r²SCAN. Beside an H, those must also match the metals that hold the electrons in our DFT code. If that leaves no O or no metal, the most changed one is added, which is that within 4 Å whose 1s level the defect moves most, up or down. In, Ga and Zn count as bonded to O within 2.65, 2.35 and 2.5 Å, and to H within 2.45, 2.2 and 2.25, and H to O within 1.3.", "film's_making": "The film is modelled by 7 cubic, periodic and stoichiometric cells of 150 atoms, with no surface and no hydrogen of their own. A learned potential cooled each from a melt, at 30 K/ps from 1,900 to 700 K, at no pressure. Most compositions were cooled more slowly, but those like this one then tend to crystallise. 1 more of this film's cells was dropped for beginning to crystallise. r²SCAN relaxed the cells to zero pressure, though a cube keeps a shear stress of about 1 GPa, and aged them: it put a vacancy (neutral, and +2) or a proton at each O, or a hydride beside each metal atom, relaxed, undid that and relaxed again, and kept any form that was over 0.04 eV lower with no O–O or metal–metal bond. A wider search can still find lower ones. A sputtered or ALD film isn't made so, and its structure may differ.", "known_errors": "An initial-state shift can have the wrong sign beside a defect: in our first 450 or so defects, r²SCAN's hole added 0.4 to 1.0 eV at a hydroxyl, and took 0.3 to 1.0 eV from a metal with trapped electrons, 0.2 ± 0.1 from a hydride's metal and 0.1 ± 0.2 from an O beside a vacancy. Beside a charged defect that was alone, with no free carriers, the shifts would be roughly 0.2 eV higher for each positive charge and lower for each negative one, which can be 100% of them, and that isn't added. The few drawn atoms leave the zero of the shifts with a hole unsure by about 0.04 eV, or 8% of a shift of 0.5 eV. In five defects' cells, a cutoff of 600 eV or four k-points moved r²SCAN's shifts by at most 0.01 eV, or 2% of their mean size. Between gases, such shifts were within about 5% of those of PySCF with all electrons, though each metal had only two or three gases. No larger cell was tried, and no second code has repeated a film.", "lab_check": "Against hydroxyls' measured O 1s shifts in eight crystalline hydroxides and oxyhydroxides, r²SCAN's were 14% (0.16 eV) off on average, mostly too small, which passes our bar of 25%. LAK's and HSE06's were 12% off. In amorphous InGaZnO₄, ZnGa₂O₄ and ZnAl₂O₄, seven separations of O 1s from a metal's line, less the same in that metal's own oxide, were 92% (0.23 eV) off in r²SCAN, which misses that bar, though the sources themselves scatter by 0.1 to 0.3 eV. The shifts of metal–metal bonds in GaSe and InSe had the right sign and were 33% too small, but are too few for a test. No shift at a vacancy or a hydride was checked.", "series": "XPS shifts: added H atoms in amorphous Ga–Zn oxide (Ga:Zn = 1:5)", "cell": {"name": "cell 3, site 119", "atoms_with_no_defect": "Ga12 Zn60 O78", "side_Å": 12.41, "film's_density_g/cm³": 5.27}, "charge": "−1", "hydrogen_is": "a hydroxyl", "atoms_within_4_Å_of_the_defect_or_described_below,_by_their_numbers_in_this_cell,_xyz_in_Å": "H 150: 0.00 0.00 0.00; O 147: 0.60 0.19 -0.73; Zn 17: -0.30 1.44 -2.06; Zn 54: 2.47 -0.32 -0.51; O 141: -2.50 -0.53 1.08; O 102: -1.00 -1.98 -2.01; O 119: -0.84 2.78 -0.80; Zn 42: 0.82 -1.54 -2.77; O 92: -0.33 -1.92 2.77; Zn 23: -2.31 0.88 2.33; O 87: 3.25 -0.24 1.29; O 72: 0.70 1.68 3.10; Zn 24: -2.32 -2.32 1.56; O 135: -2.06 0.90 -2.96; O 133: 2.67 -2.12 -1.51; O 84: 1.87 -3.19 1.04; O 115: -1.12 -3.62 0.74; Zn 37: 2.51 1.22 2.68; Ga 5: -0.99 -3.58 -1.10; Ga 6: -2.41 3.04 0.01; O 105: 3.33 0.74 -1.93; Ga 8: -2.40 -1.17 -2.90; Ga 9: 0.28 -3.44 1.94; O 136: -2.13 2.79 1.85; Zn 66: 2.00 0.46 -3.47", "about_this_form": ["In r²SCAN this form's highest filled level lies over the conduction edge or within 0.3 eV of it, so in a larger cell the band may take its electrons.", "Its H is bonded as at charge +1, and metals nearby trap the two further electrons. Except in Ga-rich films with no In, such forms nearly always lie over their site's form at +1 in HSE06, even with the Fermi level at the conduction edge."], "atoms": [{"line": "O 1s of atom 147", "is": "a hydroxyl's O", "neighbours_(and_how_many_O_each_metal_has)": "Zn at 1.95 Å (4 O), Zn at 2.03 Å (4 O); H at 0.967 Å", "from_the_defect_Å": 0.97, "in_the_perfect_film": "Zn at 1.95 Å (5 O), Zn at 1.98 Å (4 O), Zn at 1.99 Å (4 O), Zn at 2.02 Å (4 O)", "moved_from_there_Å": 1.28, "initial-state_shift_in_r²SCAN_eV": 0.0, "of_which_the_change_from_the_perfect_film_eV": 0.24, "shift_with_the_hole_eV": {"r²SCAN": 0.66, "LAK": 0.76, "HSE06": 0.62}}, {"line": "Zn 2p of atom 66", "is": "a metal with a share of the trapped electrons", "neighbours": "O at 1.99, 2.05 and 2.17 Å; nearest metal Zn at 2.42 Å", "from_the_defect_Å": 4.03, "in_the_perfect_film": "O at 1.96, 1.97, 1.99 and 1.99 Å; nearest metal Zn at 2.83 Å", "moved_from_there_Å": 0.53, "s_electrons_gained_in_r²SCAN": 0.1, "initial-state_shift_in_r²SCAN_eV": 0.53, "of_which_the_change_from_the_perfect_film_eV": 0.54, "shift_with_the_hole_eV": {"r²SCAN": -0.36, "LAK": -0.35, "HSE06": -0.47}}, {"line": "Zn 2p of atom 42", "is": "a metal with a share of the trapped electrons", "neighbours": "O at 1.99, 2.02 and 2.31 Å; nearest metal Zn at 2.42 Å", "from_the_defect_Å": 3.27, "in_the_perfect_film": "O at 1.91, 1.95, 2.01, 2.22 and 2.48 Å; nearest metal Ga at 2.96 Å", "moved_from_there_Å": 0.39, "s_electrons_gained_in_r²SCAN": 0.08, "initial-state_shift_in_r²SCAN_eV": 0.47, "of_which_the_change_from_the_perfect_film_eV": 0.6, "shift_with_the_hole_eV": {"r²SCAN": -0.25, "LAK": -0.23, "HSE06": -0.34}}], "other_atoms_within_4_Å": {"columns": "the atom (and its neighbours), its distance from the defect in Å, its initial-state shift in r²SCAN, and the change in that from the perfect film, in eV", "rows": ["Zn 17 (4 O) 2.53 -0.24 0.21", "Zn 54 (4 O) 2.54 -0.12 -0.25", "O 141 (Zn3) 2.77 -0.45 0.06", "O 102 (Ga2Zn) 2.99 0.12 0.10", "O 119 (GaZn2) 3.01 -0.77 -0.26", "O 92 (GaZn3) 3.39 -0.48 -0.03", "Zn 23 (4 O) 3.40 0.02 0.04", "O 87 (Zn4) 3.51 0.20 -0.10", "O 72 (Zn3) 3.59 -0.49 0.05", "Zn 24 (5 O) 3.64 0.29 0.01", "O 135 (GaZn3) 3.72 0.18 -0.08", "O 133 (GaZn3) 3.73 0.41 0.01", "O 84 (Ga2Zn) 3.84 0.08 -0.05", "O 115 (Ga2Zn) 3.86 0.21 -0.10", "Zn 37 (4 O) 3.86 -0.28 0.02", "Ga 5 (4 O) 3.87 0.07 -0.07", "Ga 6 (4 O) 3.88 -0.26 -0.10", "O 105 (Zn4) 3.92 -0.09 0.17", "Ga 8 (5 O) 3.94 0.12 -0.03", "Ga 9 (4 O) 3.96 0.02 0.00", "O 136 (GaZn3) 3.96 0.24 0.01"]}, "initial-state_shifts_in_r²SCAN_of_the_cell's_77_O_other_than_a_hydroxyl's": {"mean_change_from_the_perfect_film_of_the_12_within_4_Å_eV": -0.02, "greatest_eV": {"here": 0.68, "at_the_same_sites_in_the_perfect_film": 0.77}, "number_over_+0.8_eV": {"here": 0, "at_the_same_sites_in_the_perfect_film": 0}}, "rough_addition_to_the_shifts_beside_the_defect_if_it_were_alone,_with_no_background_or_free_carriers,_as_a_point_charge_in_the_film's_calculated_static_permittivity_eV": -0.25, "mean_seconds_for_one_hole_on_16_vCPUs,_with_the_last_two_starting_from_r²SCAN's_orbitals": {"the start in PBEsol": 162, "r²SCAN": 183, "LAK": 252, "HSE06": 1767}, "run_times": ["r²SCAN ground state, with core levels and field gradients, in VASP, 2 runs (150 to 151 atoms): 308 to 329 s each on 16 vCPUs (AMD EPYC, Intel Xeon).", "single points with a core hole in r²SCAN, then LAK, then HSE06, in VASP, 3 runs (151 atoms): 1,847 to 2,644 s each on 16 vCPUs (AMD EPYC, Intel Xeon).", "LAK ground state, with core levels and field gradients, in VASP (151 atoms): 535 s on 16 vCPUs (AMD EPYC).", "HSE06 ground state, with core levels and field gradients, in VASP (151 atoms): 2,855 s on 16 vCPUs (AMD EPYC)."]}